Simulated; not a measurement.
{"film": "amorphous In–Zn oxide (In:Zn = 5:1)", "defect": "one added Cl", "series": "Added Cl atoms in amorphous In–Zn oxide (In:Zn = 5:1), from site to site", "method": "Plane-wave PAW DFT in our DFT code, at the one k-point (¼, ¼, ¼) and at the film's own fixed lattice. r²SCAN found the structures, with the middle of a smooth cutoff at 330 eV in the searches and then at 540 eV. HSE06, DD-PBE0 and HISS are single points at those structures, at 510 eV. DD-PBE0 has 1/ε∞ = 0.244 of exact exchange, by the film's calculated ε∞, and HISS is a double range-separated hybrid. An even number of electrons was relaxed without spin, and then tested for a lower magnetic state in r²SCAN, but not in the hybrids. \"HSE06, relaxed\" is no single point, but has each structure converged again in HSE06. At each charge DFT relaxed starting structures about the site. Where a first round of those gave a form of the wanted sort, with an even number of electrons, a learned potential proposed more. The lowest form of that sort was taken, which needn't be the lowest in the cell. Where hops were searched, it then settled, step by step, into any lower minimum that it reaches with its charge kept, either over less than 0.2 eV or, if that minimum is no hop away, by a way no higher than its lowest hop. The film wasn't annealed about it. Only the ion Cl⁻ was searched, between the film's atoms or in the place of an O that it pushes out. The first starts lay within about 3.5 Å of the chosen O, and were followed wherever they relaxed to. A formation energy has the Fermi level at the same method's conduction edge, counts Cl from ½Cl₂ at rest, and has Kumagai and Oba's correction for a charge's images. The edges are from a 2×2×2 mesh through Γ. Electrons that spread over more than a quarter of the atoms are the band's, and give no value. Atoms' charges and spins, lengths and harmonic wavenumbers are r²SCAN's, the last with all but the defect's own atoms held. A free energy adds the ideal gases, those atoms' modes and an O₂'s spin states, less the chosen O's three modes for each O of the film that those atoms include or replace, and no other change in the film's vibrations or edges. To see whether the glass itself had relaxed, each of r²SCAN's forms was undone and relaxed, which can miss a gain. A form one hop away wasn't, and may include one. It's the end of a hop that was recorded, and others may end lower. In, Ga and Zn count as bonded to O, F or N within 2.65, 2.35 and 2.5 Å, and to Cl within 0.35 more. Two anions are bonded within 2.1 Å, or 2.3 with Cl. A metal's count of O leaves out an added O₂. Its bond to O is broken or made if it passes that length by 0.15 Å on both sides. Coordinates are in Å from the middle of the defect's anions, or from the O that has most of a lone hole, as are a form's distances to the chosen site and to other forms. The film's change leaves out any atom that is added or taken out, with its bonds.", "film's_making": "The film is modelled by 7 cubic, periodic and stoichiometric cells of 174 atoms, with no surface and no hydrogen of their own. A learned potential cooled each from a melt, at 30 K/ps from 1,900 to 700 K, at no pressure. Most compositions were cooled more slowly, but those like this one then tend to crystallise. 1 more of this film's cells was dropped for beginning to crystallise. r²SCAN relaxed the cells to zero pressure, though a cube keeps a shear stress of about 1 GPa, and aged them: it put a vacancy (neutral, and +2) or a proton at each O, or a hydride beside each metal atom, relaxed, undid that and relaxed again, and kept any form that was over 0.04 eV lower with no O–O or metal–metal bond. A wider search can still find lower ones. A sputtered or ALD film isn't made so, and its structure may differ.", "known_errors": "At 30 sites of ten such defects in three compositions, r²SCAN's search was repeated with up to twice the starts and other random shakes. Of their 55 forms, 51 kept their energy within 0.05 eV. The other four differed by 0.3 to 0.5 eV (20 to 35% of r²SCAN's mean gap), two each way, so a search can miss a lower form. In cells four times as large, relaxed again in r²SCAN at the lower cutoff and with no new search, 55 formation energies moved by 0.13 eV, and 39 levels by 0.12 (root mean squares; both about 9% of that gap). Those of charged added O, of two holes and of two trapped electrons moved by up to 0.5. At the same structures, 16 r²SCAN levels differed in VASP by 0.04 eV, and 47 formation energies by 0.08 (root mean squares; 3 and 6% of that gap).", "lab_check": "No energy or level of this defect in an amorphous film was compared with a measurement, so those and their trends with composition are unchecked. In crystals, the enthalpies of making ZnCl₂, GaCl₃ and InCl₃ from their metals' oxides and Cl₂, with O₂ given off, were compared with measured ones, at 298 K and with r²SCAN's harmonic modes. HSE06's were 0.06 eV off for each Cl (a root mean square; 25% of these small enthalpies), within our bar of 0.2 eV, r²SCAN's 28%, DD-PBE0's 24% and HISS's 9%. HSE06's changes between metals were off by 12% of the measured changes, within our bar of 50%. None has dispersion, which would lower these open crystals, so errors may cancel there. HSE06's gap of amorphous InGaZnO₄ is 21% under measured ones, and DD-PBE0's and HISS's are 8 to 9% over.", "cell": {"atoms": "In60 Zn12 O102", "side_Å": 13.24, "film's_density_g/cm³": 6.63}, "site": "cell 6, site 100, an O that was chosen at random, apart from its cell's others", "cell's_gap_eV": {"r²SCAN": 1.03, "HSE06": 2.03, "DD-PBE0": 2.66, "HISS": 2.93, "HSE06, relaxed": 2.12}, "calculated_static_permittivity_in_the_correction": 15.4, "charges": [{"charge": "−1", "starting_structures": "54", "it_is": "a chloride ion", "its_anions": [{"atom": "Cl", "its_metals_(and_how_many_O_each_has)": "In at 2.57 Å (5 O), In at 2.68 Å (5 O), In at 2.95 Å (5 O)", "Bader_charge_e": -0.67}], "from_the_chosen_site_Å": 2.96, "film's_change": {"furthest_move": "O by 2.88 Å", "move_over_0.5_Å": "5 O and 2 In", "bonds_broken": "7 In–O and 1 Zn–O", "bonds_made": "6 In–O and 1 Zn–O"}, "atoms_within_3.5_Å_xyz": "Cl 0.00 0.00 0.00; In -1.76 -1.08 -1.53; In 2.68 -0.02 0.05; In 0.32 -1.98 2.17; O -2.22 -1.94 0.44; O -0.43 2.46 -1.72; O 2.23 -1.34 1.56; O -0.15 -0.21 3.07; O 2.43 2.08 -0.26; In -1.74 1.04 2.54; O 2.33 -1.74 -1.50; O -2.47 2.10 0.69; O -0.56 -0.48 -3.27", "its_own_atoms'_wavenumbers_cm⁻¹": [246, 165, 148], "formation_energy_eV": {"r²SCAN": 0.08, "HSE06": 0.17, "DD-PBE0": -0.11, "HISS": -0.53, "HSE06, relaxed": 0.13}, "of_which_the_images'_correction_in_r²SCAN_eV": 0.07, "to_add_for_a_free_energy_eV": {"against": "1 bar of Cl₂"}}], "repeats": [{"method": "r²SCAN in VASP 6.6.1, with its usual PAW potentials (In_d, Ga_d, Zn, O and Cl), at 600 eV and at the same k-point and structures. Where a filled level lies within 0.5 eV of the conduction edge, the lower of a singlet and a triplet is taken. A charged cell's PBEsol start warns of BRMIX, as it begins from neutral atoms. The gases, the alignment, the gap and the edge are VASP's own, the last two from a run at Γ alone.", "cell's_gap_eV": 1.02, "formation_energy_by_charge_eV": {"−1": 0.2}}], "note_on_the_runs": "A run of rough relaxations has up to four, with the time of all and the steps of the longest.", "run_times": ["rough r²SCAN relaxations of a search, in our DFT code, 17 runs (174 to 175 atoms): 57 to 1,371 s each on 4 vCPUs (AMD EPYC, Intel Xeon).", "relaxations with a learned potential, and not DFT (175 atoms): 9 s on one shared H100.", "r²SCAN relaxation and single point, in our DFT code, 2 runs (174 to 175 atoms): 217 to 300 s each on 8 vCPUs (AMD EPYC, Intel Xeon).", "single points in HSE06, DD-PBE0, HISS, with the search for lower states, in our DFT code, 2 runs (174 to 175 atoms): 44 to 47 s each on one H100.", "HSE06 relaxation and single point, in our DFT code, 2 runs (174 to 175 atoms): 23 to 31 s each on one H100.", "r²SCAN force constants by finite differences, in our DFT code, 2 runs (174 to 175 atoms): 215 to 229 s each on 8 vCPUs (AMD EPYC).", "the molecule Cl₂ in each method, with its modes, in our DFT code (2 atoms): 284 s on 8 vCPUs (AMD EPYC 9755).", "rough r²SCAN relaxations of a search, in our DFT code (174 atoms): 41 s on 8 vCPUs (AMD EPYC).", "single points in r²SCAN, HSE06, DD-PBE0, HISS, with the search for lower states, in our DFT code (174 atoms): 137 s on one H100.", "single points in HSE06, with the search for lower states, in our DFT code (174 atoms): 40 s on one H100."]}